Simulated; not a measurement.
{"formula": "BaAg2Ga5", "space_group": "Immm", "property": "electric field gradients and quadrupole couplings", "method": {"name": "r²SCAN", "program": "dft", "known_error": "In our tests on 74 crystals, 83 quadrupole couplings of various elements lay typically 10% from the measured ones, and within 25% four times in five, though small ones can be far off."}, "notes": ["The gradients are for atoms at rest. Vzz is the tensor's principal value of largest size. A coupling is the size of eQVzz/h, for the isotope's tabulated quadrupole moment Q (Stone, IAEA, INDC(NDS)-0833, 2021). A site's number counts its element's sites in the structure's order."], "caution": "Some of these results are doubtful; see the notes after them.", "values": {"sites": {"Ba": {"Vzz_1e21_V_per_m2": -3.21, "asymmetry": 0.23, "isotope": "137Ba", "quadrupole_coupling_size_MHz": 18.3, "highest_NQR_line_MHz": 9.24}, "Ag": {"Vzz_1e21_V_per_m2": 3.34, "asymmetry": 0.12}, "Ga1": {"Vzz_1e21_V_per_m2": 4.64, "asymmetry": 0.86, "Vzz_axis": "along a", "isotope": "69Ga", "quadrupole_coupling_size_MHz": 19.2, "highest_NQR_line_MHz": 10.7}, "Ga2": {"Vzz_1e21_V_per_m2": -6.37, "asymmetry": 0.26, "Vzz_axis": "along b (towards a neighbouring Ga)", "isotope": "69Ga", "quadrupole_coupling_size_MHz": 26.3, "highest_NQR_line_MHz": 13.3}}}, "structure": {"cell": {"a": 4.402, "b": 7.309, "c": 10.483}, "sites": [["Ba", "2a", 0, 0, 0], ["Ag", "4j", 0.5, 0, 0.255], ["Ga", "2d", 0.5, 0, 0.5], ["Ga", "8l", 0, 0.1827, 0.365]], "relaxed_in": "r²SCAN", "starting_structure": "a guess, made by putting other elements into a known structure and scaling its cell"}, "ground_state": {"method": "r²SCAN", "program": "dft", "energy_above_hull_meV_per_atom": 99, "magnetic_order": "none"}, "notes_on_the_results": {"notes": ["By Löwdin's projections, Ga1's p orbital along the axis of Vzz holds 0.59 electrons, and the two across it 0.74 each on average; Ga2's p orbital along the axis of Vzz holds 0.80 electrons, and the two across it 0.66 each on average. These counts move charge from anions to cations, so they compare only between sites with like neighbours, and to about 0.03 electron. In our tests an imbalance of under 0.2 electron followed the gradient poorly.", "At Ba and Ag, a coarser mesh of k-points may change the gradient by up to a quarter, or by 0.04 × 10²¹ V/m² where it is small.", "Where the asymmetry is near 1, Vzz's sign and axis say little.", "The remaining notes are on the crystal's structure and ground state.", "The crystal's relaxation began in space group C2/m with 8 atoms in the primitive cell, and ended within 0.03 Å of the higher symmetry of space group Immm."]}, "run_times": {"this_property": ["r²SCAN single point with electric field gradients, 2 runs (8 atoms): 12 s (1,080 k-points) and 50 s (2,304 k-points) on 16 vCPUs.", "r²SCAN single point (8 atoms, 540 k-points): 11 s on 16 vCPUs (AMD EPYC).", "Together these used 19 vCPU-minutes."]}}